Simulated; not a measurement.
{"material": "amorphous As₃₉Se₅₂Te₉", "nominal_atomic_percent": {"As": 39.0, "Se": 52.0, "Te": 9.0}, "how_its_cells_were_made": "A learned potential (a NEP) cooled 6 melts of about 100 atoms (starting temperature 1200 K) at 0.7 K/ps, under 0.3 GPa, and another, PET-MAD, annealed them. VASP, in r²SCAN+rVV10 without spin, then relaxed each glass's atoms and volume at 0 K. The melts were cooled under a load, which was chosen to bring six trial glasses near their measured densities. So fast a quench leaves more disorder than a real glass has, and the composition may really crystallise or unmix.", "cell": "Number 1 of 6. One cell's values scatter about the glass's.", "atoms_in_the_cell": {"As": 38, "Se": 51, "Te": 9}, "structure": {"method": "A learned potential's quench, last relaxed in r²SCAN+rVV10 by our DFT code.", "cubic_cell_side_angstrom": 14.215, "positions_angstrom": {"As": [[6.53, 6.11, 8.48], [2.76, 11.1, 8.45], [3.49, 12.73, 2.5], [7.96, 8.3, 1.13], [11.73, 1.99, 1.78], [7.27, 5.7, 11.19], [3.81, 4.43, 6.91], [11.33, 13.97, 7.13], [11.51, 3.25, 6.74], [6.39, 1.24, 2.09], [12.78, 10.47, 14.02], [1.62, 7.46, 11.76], [5.21, 10.0, 3.39], [14.04, 11.76, 6.98], [13.75, 3.95, 9.57], [11.0, 12.42, 0.31], [1.52, 5.93, 1.57], [9.06, 3.18, 3.41], [5.82, 5.16, 0.4], [6.21, 7.18, 4.73], [0.32, 10.98, 10.89], [6.68, 14.05, 8.45], [1.01, 2.94, 6.14], [8.92, 8.95, 11.96], [4.51, 7.87, 13.49], [6.38, 10.79, 6.8], [10.68, 6.29, 4.74], [10.05, 10.85, 8.87], [3.1, 0.81, 13.92], [13.53, 3.09, 3.19], [6.4, 0.75, 11.55], [5.38, 3.56, 4.32], [0.4, 5.65, 13.02], [7.34, 12.03, 10.02], [7.65, 12.37, 0.53], [0.11, 1.82, 12.75], [13.86, 7.68, 4.02], [3.17, 4.93, 9.25]], "Se": [[4.19, 5.56, 12.82], [5.29, 12.96, 6.88], [4.48, 9.75, 5.77], [10.91, 9.96, 10.96], [0.25, 1.29, 4.55], [9.5, 12.06, 2.12], [9.29, 6.95, 10.6], [1.45, 13.13, 8.18], [5.2, 1.88, 13.28], [11.25, 3.96, 13.18], [6.03, 10.21, 9.17], [10.06, 8.73, 14.12], [6.69, 10.13, 0.16], [7.56, 7.47, 6.7], [11.72, 4.81, 8.55], [5.85, 12.31, 3.27], [11.4, 12.8, 9.29], [13.8, 8.7, 11.46], [1.1, 11.23, 4.98], [1.93, 0.46, 11.87], [1.09, 3.5, 1.63], [13.23, 10.39, 2.13], [2.7, 10.82, 10.86], [0.26, 11.88, 13.21], [4.88, 0.86, 9.7], [6.02, 12.54, 11.98], [12.66, 14.13, 0.81], [1.46, 3.73, 12.02], [10.0, 1.63, 7.79], [0.74, 9.77, 7.99], [12.96, 5.97, 5.49], [2.97, 10.4, 2.43], [3.22, 2.1, 6.61], [3.71, 12.75, 0.11], [14.16, 2.0, 8.09], [12.91, 1.19, 10.96], [9.58, 4.58, 6.05], [6.98, 5.21, 3.44], [10.65, 1.31, 3.77], [4.42, 2.66, 2.26], [6.09, 3.92, 7.55], [13.53, 6.86, 1.73], [6.79, 1.61, 4.51], [4.95, 7.1, 1.56], [0.99, 5.72, 8.59], [7.82, 3.42, 11.06], [8.17, 2.6, 1.18], [7.73, 6.3, 13.6], [2.26, 8.65, 13.76], [9.25, 12.86, 12.96], [4.31, 7.03, 8.68]], "Te": [[12.27, 5.96, 11.86], [9.32, 12.66, 6.06], [11.43, 9.15, 7.35], [10.62, 5.08, 2.33], [14.21, 12.61, 3.12], [8.14, 8.84, 3.97], [10.45, 2.43, 11.36], [2.11, 6.84, 4.05], [10.99, 10.7, 5.06]]}}, "density": {"method": "The volume that VASP's r²SCAN+rVV10 gave after the learned potential's quench.", "known_error": "It was about 4% under the measured density in 32 chalcogenide glasses and films.", "g_per_cm3": 4.64}, "thermal_conductivity": {"method": "Calculated by the harmonic theory of Allen and Feldman, in r²SCAN+rVV10 without spin, by our plane-wave PAW DFT code. That relaxed the cell's atoms again at its volume, to 0.003 eV/Å, and found its force constants by perturbation theory, at 300 eV and Γ. They were interpolated to 4×4×4 wavevectors. The long-ranged forces of the Born charges are left out in this cell, and the levels there are smeared by 0.05 eV. A mode's diffusivity sums its couplings to the others by the heat flux, and we gave that sum's delta function a Gaussian's standard deviation of 0.37 meV, which is four spacings of the lower half of the modes. The modes have Bose–Einstein statistics, and the structure is frozen at every temperature. Anharmonicity, the long free paths of sound waves, any electrons' heat and a film's interfaces are left out.", "known_error": "It usually reads low, and it failed its check on changes. For about 35 chalcogenide glasses and films at room temperature, it gave a median of about 0.75 of the measured value, and 0.6 to 1.15 for eight in ten. Most bulk selenides read about 0.7, as did Ge₂Sb₂Te₅, the best-measured film, while one laboratory's films and two Te-rich glasses mostly read high. It followed the changes among bulk Ge–Ga–Se glasses, but among like tellurides it did worse than assuming none. Other temperatures are unchecked, and many such glasses soften or crystallise below 600 K.", "at_300_k_w_per_m_k": 0.157, "along_x_y_and_z_at_300_k_w_per_m_k": [0.154, 0.142, 0.175], "by_temperature_w_per_m_k": {"100 K": 0.142, "150 K": 0.151, "200 K": 0.154, "250 K": 0.156, "300 K": 0.157, "400 K": 0.158, "500 K": 0.159, "600 K": 0.159}, "notes_on_the_results": {"cautions": ["Its response to a field was very uneven, or off by over 10% by the program's estimate, so it was run again without the field."]}}, "run_times": ["r²SCAN+rVV10 relaxation, perturbation theory with a field and Allen–Feldman sums in our DFT code (98 atoms): 994 s on 16 vCPUs (AMD EPYC).", "r²SCAN+rVV10 relaxation, perturbation theory and Allen–Feldman sums in our DFT code (98 atoms): 842 s on 16 vCPUs (AMD EPYC)."]}